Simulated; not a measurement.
{"material": "amorphous SiO₂/largely crystalline HfO₂ with an oxide layer of 75% Lu and 25% Ca", "family": "dipole layers between amorphous silica and largely crystalline hafnia", "design": {"dopant": "Ca", "codopant": "Lu", "share": 75}, "added_cations_1e14_per_cm2": {"Ca": 1.81, "Lu": 5.44}, "method": "Learned potentials made this structure. NEP89 quenched the two films, and PET-MAD relaxed them, and then, with every mass set to 25 u, melted the middle of the stack at 5000 K, held it at 3200 K for 4.5 ps, cooled it to 1400 K in 9 ps and then to 100 K, and relaxed it. r²SCAN at 500 eV (PAW, Γ point, dipole correction) then relaxed it for up to 12 steps, towards 0.12 eV/Å. Atoms tagged 0 stayed where the potentials put them, and those tagged 2 moved as one body. The undoped stacks' and crystalline oxides' values were calculated beforehand in the DFT code, with the same PAW files. A threshold shift is the vacuum step of a blank, which is the same stack with a layer of HfO₂, less this stack's.", "check_against_measurements": "This method missed its check: for six elements, differences between mean shifts were 0.32 V off, where 0.25 was allowed and predicting no change gives 0.44. That supports a large change's direction, and not its size. The other quantities are unchecked. No measured shift was compared for Ca. No measured shift was compared for Lu.", "limits": "There is no silicon channel, gate metal or fixed charge, and the layer was put at the interface by hand. The potentials have no explicit long-range electrostatics. PET-MAD's energies favour large dipoles more than r²SCAN's do, so it probably exaggerates differences between layers. The slab's free faces can set its gap. The melt's height is fixed by an assumed volume for each oxide, which the added thickness mostly repeats.", "note": "This is one small glass. Its step scatters from glass to glass by 0.6 to 1.2 V, depending on the layer, so only the mean of many is a prediction. A state's shares are as the DFT code divides it among the atoms, and another division would give other shares.", "zero_of_the_shifts": "The blank only adds HfO₂ to HfO₂, which should shift nothing, yet its vacuum step lies 0.26 ± 0.05 V from that of the stack with no layer, for an unknown cause. So the zero of these shifts is unsure by about that much, and those from the blank were mostly more negative than the measured ones.", "threshold_shift_of_all_cells_V": {"mean": -0.442, "standard_error": 0.078, "cells": 128, "mean_from_the_stack_with_no_layer": -0.178}, "r2SCAN": {"vacuum_step_hafnia_less_silica_eV": -1.649, "slab_gap_eV": 3.955, "highest_filled_state_shares": {"O": 0.93, "Si": 0.03, "Hf": 0.0, "Ca": 0.0, "Lu": 0.04}, "lowest_empty_state_shares": {"O": 0.4, "Si": 0.0, "Hf": 0.6, "Ca": 0.0, "Lu": 0.0}, "threshold_shift_V": 0.056, "largest_force_left_eV_per_angstrom": 0.775, "dopants": {"Ca": {"effective_coordination_number": 4.36, "oxygen_bond_angstrom": 2.389, "share_of_its_oxygens_on_Si": 0.5, "share_of_its_oxygens_on_Hf": 0.6}, "Lu": {"effective_coordination_number": 4.66, "oxygen_bond_angstrom": 2.177, "share_of_its_oxygens_on_Si": 0.39, "share_of_its_oxygens_on_Hf": 0.57}}, "Si_O_Si_bridges": 43, "oxygens_on_one_Si": 10, "O_O_bonds": 0}, "structure_from_the_learned_potentials": {"cell_angstrom": [10.5, 10.5, 29.0], "elements": "O O O Si O Si O Si O O O Si Si O Si O Si O O Si O O O Si Si O O O Si Si O Si O Si O Si O Si O Si O O Si O Si O O O O Si O O O O O O O O O O Si O Si O Si O O O O O Si O O O O O Hf O Hf Hf Hf Hf O O O O Hf O O Hf O O Hf O O Hf O O Hf O O O Hf O O O O Hf O Hf Hf O O O Hf O Hf O Hf O Hf O O Hf O O O O O O O O O O Hf Hf O Hf O Hf O O Hf O O Ca O Lu Ca Lu O Lu O O O O O O O Lu O Lu Lu", "tags": "0001011001011100000101101101110001101010100110110100101011000011010100011111211122112121222222122211211121212212221112121112222121121121221221121111111111111111111", "positions_angstrom": [[5.747, 2.725, 7.652], [1.735, 3.892, 5.683], [0.318, 4.396, 7.829], [6.35, 3.004, 9.145], [6.294, 5.914, 7.512], [4.877, 4.064, 11.661], [1.239, 3.833, 10.178], [0.259, 4.372, 6.202], [9.318, 0.576, 5.421], [5.796, 8.354, 15.943], [5.131, 6.697, 5.416], [9.81, 7.312, 10.73], [0.677, 5.051, 9.266], [1.336, 2.113, 12.266], [8.843, 1.992, 6.081], [10.344, 5.91, 5.799], [7.461, 5.685, 8.614], [9.013, 8.357, 6.061], [1.593, 8.544, 7.785], [6.898, 7.922, 10.502], [6.5, 4.325, 5.461], [5.838, 8.925, 9.699], [6.711, 6.029, 13.909], [5.953, 2.95, 6.062], [1.781, 7.847, 9.246], [6.413, 7.891, 12.023], [3.918, 0.04, 8.648], [9.931, 5.829, 10.013], [0.176, 5.845, 13.272], [4.359, 8.963, 8.978], [9.634, 3.344, 5.592], [9.035, 6.769, 6.263], [1.346, 0.962, 8.454], [1.751, 3.581, 11.706], [5.804, 3.169, 12.651], [6.416, 5.857, 5.882], [0.556, 8.216, 10.226], [2.049, 9.017, 6.303], [6.973, 1.706, 9.914], [10.226, 0.905, 8.484], [6.886, 6.416, 9.917], [4.352, 7.884, 7.754], [3.193, 3.701, 6.411], [1.806, 6.228, 9.076], [5.61, 6.801, 12.97], [0.735, 9.336, 5.445], [3.158, 8.407, 9.93], [5.222, 3.67, 10.106], [9.304, 1.963, 7.65], [8.366, 1.582, 10.894], [8.743, 6.346, 7.836], [9.842, 10.011, 7.758], [9.661, 4.726, 13.844], [4.4, 3.028, 5.498], [8.495, 8.242, 10.433], [3.531, 5.275, 6.892], [3.361, 3.552, 11.836], [1.282, 4.912, 12.508], [7.236, 1.981, 5.746], [2.794, 10.474, 6.41], [9.833, 9.723, 6.158], [7.792, 6.409, 5.308], [1.695, 0.989, 13.459], [8.634, 3.022, 11.545], [3.943, 6.858, 6.518], [9.614, 1.014, 9.986], [7.516, 4.09, 8.931], [9.892, 6.938, 12.299], [2.828, 7.73, 5.705], [3.059, 2.506, 7.533], [2.815, 0.906, 7.763], [7.86, 0.559, 12.068], [2.113, 2.823, 20.002], [0.282, 2.649, 17.896], [9.177, 0.082, 19.602], [0.404, 7.944, 17.788], [0.443, 5.587, 23.262], [2.501, 5.83, 18.903], [9.088, 3.86, 18.26], [0.38, 1.252, 19.416], [2.194, 8.252, 22.157], [7.442, 5.588, 23.262], [3.313, 0.533, 13.515], [2.367, 0.404, 19.24], [7.443, 6.84, 21.678], [7.486, 10.45, 17.762], [9.192, 8.251, 22.16], [5.708, 2.771, 20.083], [7.44, 4.116, 21.874], [5.689, 3.0, 22.164], [0.441, 9.367, 21.874], [9.19, 4.44, 23.689], [7.443, 0.336, 23.268], [7.44, 1.59, 21.686], [7.542, 7.766, 17.795], [0.442, 0.335, 23.268], [5.696, 9.689, 23.689], [2.192, 4.438, 23.692], [1.914, 4.023, 18.265], [5.381, 5.685, 19.398], [7.445, 9.369, 21.871], [5.768, 8.153, 20.03], [7.31, 6.888, 19.589], [7.363, 2.646, 18.046], [5.687, 1.632, 23.64], [9.184, 9.345, 15.697], [2.19, 6.88, 23.63], [0.566, 6.899, 19.482], [5.692, 6.883, 23.632], [3.941, 5.588, 23.26], [5.843, 4.045, 18.339], [3.938, 4.115, 21.872], [9.19, 9.687, 23.692], [9.193, 1.63, 23.64], [4.405, 9.429, 14.813], [7.692, 5.059, 19.007], [5.712, 9.419, 17.68], [2.189, 1.628, 23.643], [9.22, 9.33, 17.773], [5.689, 4.442, 23.686], [3.941, 1.596, 19.593], [3.943, 3.018, 18.063], [2.471, 9.159, 15.63], [2.19, 2.998, 22.167], [0.442, 6.84, 21.677], [3.942, 6.84, 21.677], [2.194, 9.686, 23.687], [9.18, 2.606, 20.017], [9.194, 6.881, 23.634], [9.2, 7.748, 19.936], [2.14, 8.11, 20.044], [0.442, 1.588, 21.685], [4.464, 0.117, 16.647], [4.508, 7.734, 13.688], [9.19, 3.0, 22.166], [3.945, 7.05, 19.583], [3.939, 1.589, 21.685], [5.695, 8.252, 22.158], [1.933, 3.992, 16.329], [3.944, 0.335, 23.267], [3.946, 9.368, 21.874], [0.128, 5.04, 18.949], [7.425, 1.231, 19.487], [0.442, 4.115, 21.875], [8.66, 2.201, 14.588], [5.462, 0.901, 12.199], [5.492, 0.328, 19.322], [2.183, 9.348, 17.738], [3.428, 2.303, 15.772], [7.856, 3.718, 13.32], [1.453, 1.826, 14.84], [0.602, 8.736, 14.825], [0.333, 0.035, 17.719], [4.033, 8.283, 18.072], [6.019, 0.026, 14.139], [5.829, 4.927, 16.611], [0.79, 6.736, 14.422], [4.977, 5.647, 11.984], [8.991, 4.577, 16.462], [8.148, 0.226, 14.204], [0.649, 10.253, 13.383], [6.99, 6.474, 15.982], [10.469, 3.356, 15.385]]}, "structure_after_r2SCAN": {"cell_angstrom": [10.5, 10.5, 29.0], "elements": "O O O Si O Si O Si O O O Si Si O Si O Si O O Si O O O Si Si O O O Si Si O Si O Si O Si O Si O Si O O Si O Si O O O O Si O O O O O O O O O O Si O Si O Si O O O O O Si O O O O O Hf O Hf Hf Hf Hf O O O O Hf O O Hf O O Hf O O Hf O O Hf O O O Hf O O O O Hf O Hf Hf O O O Hf O Hf O Hf O Hf O O Hf O O O O O O O O O O Hf Hf O Hf O Hf O O Hf O O Ca O Lu Ca Lu O Lu O O O O O O O Lu O Lu Lu", "tags": "0001011001011100000101101101110001101010100110110100101011000011010100011111211122112121222222122211211121212212221112121112222121121121221221121111111111111111111", "positions_angstrom": [[5.747, 2.725, 7.652], [1.735, 3.892, 5.683], [0.318, 4.396, 7.829], [6.366, 2.99, 9.124], [6.294, 5.914, 7.512], [4.803, 4.034, 11.567], [1.275, 3.842, 10.088], [0.259, 4.372, 6.202], [9.318, 0.576, 5.421], [5.273, 8.499, 15.502], [5.131, 6.697, 5.416], [9.872, 7.306, 10.799], [0.694, 5.084, 9.241], [1.117, 2.176, 12.142], [8.843, 1.992, 6.081], [10.344, 5.91, 5.799], [7.461, 5.685, 8.614], [9.013, 8.357, 6.061], [1.593, 8.544, 7.785], [6.921, 7.968, 10.451], [6.5, 4.325, 5.461], [5.908, 8.964, 9.58], [6.424, 6.025, 13.581], [5.953, 2.95, 6.062], [1.812, 7.862, 9.252], [6.242, 7.943, 11.896], [3.918, 0.04, 8.648], [9.967, 5.838, 10.054], [0.302, 5.678, 13.306], [4.384, 8.97, 8.956], [9.634, 3.344, 5.592], [9.035, 6.769, 6.263], [1.346, 0.962, 8.454], [1.743, 3.566, 11.606], [5.73, 3.244, 12.627], [6.416, 5.857, 5.882], [0.601, 8.212, 10.261], [2.049, 9.017, 6.303], [6.96, 1.673, 9.853], [10.226, 0.905, 8.484], [6.914, 6.447, 9.903], [4.352, 7.884, 7.754], [3.193, 3.701, 6.411], [1.819, 6.25, 9.04], [5.326, 6.81, 12.656], [0.735, 9.336, 5.445], [3.2, 8.406, 9.925], [5.182, 3.583, 10.045], [9.304, 1.963, 7.65], [8.308, 1.554, 10.906], [8.743, 6.346, 7.836], [9.842, 10.011, 7.758], [9.823, 4.452, 13.688], [4.4, 3.028, 5.498], [8.535, 8.217, 10.549], [3.531, 5.275, 6.892], [3.344, 3.333, 11.754], [1.449, 4.95, 12.4], [7.236, 1.981, 5.746], [2.794, 10.474, 6.41], [9.833, 9.723, 6.158], [7.792, 6.409, 5.308], [1.575, 0.792, 12.998], [8.462, 2.962, 11.653], [3.943, 6.858, 6.518], [9.593, 1.047, 9.985], [7.516, 4.09, 8.931], [10.036, 6.941, 12.398], [2.828, 7.73, 5.705], [3.059, 2.506, 7.533], [2.815, 0.906, 7.763], [7.71, 0.444, 11.948], [1.494, 3.003, 19.402], [-0.29, 2.829, 17.191], [8.648, 0.238, 19.081], [-0.058, 8.157, 17.284], [-0.122, 5.745, 22.681], [1.944, 5.945, 18.397], [8.467, 4.036, 17.44], [-0.201, 1.454, 18.831], [1.629, 8.409, 21.577], [6.877, 5.746, 22.681], [3.109, 0.273, 12.709], [1.774, 0.571, 18.701], [6.879, 6.998, 21.098], [6.981, 10.568, 17.195], [8.627, 8.409, 21.58], [5.153, 2.914, 19.538], [6.876, 4.274, 21.294], [5.125, 3.158, 21.583], [-0.123, 9.524, 21.294], [8.626, 4.598, 23.109], [6.879, 0.493, 22.687], [6.875, 1.747, 21.106], [7.053, 7.865, 17.262], [-0.122, 0.492, 22.688], [5.132, 9.846, 23.109], [1.628, 4.596, 23.111], [1.368, 4.174, 17.668], [4.842, 5.897, 18.778], [6.88, 9.527, 21.29], [5.219, 8.32, 19.443], [6.752, 7.019, 19.027], [6.779, 2.769, 17.437], [5.122, 1.79, 23.06], [8.79, 9.273, 15.216], [1.626, 7.038, 23.049], [0.038, 7.025, 18.898], [5.127, 7.041, 23.051], [3.376, 5.745, 22.679], [5.265, 4.168, 17.865], [3.374, 4.272, 21.291], [8.625, 9.844, 23.112], [8.629, 1.788, 23.06], [3.931, 9.436, 14.279], [7.135, 5.181, 18.41], [5.161, 9.572, 17.18], [1.625, 1.786, 23.062], [8.714, 9.405, 17.289], [5.125, 4.6, 23.105], [3.381, 1.688, 19.036], [3.416, 3.127, 17.597], [1.993, 9.172, 14.986], [1.625, 3.155, 21.586], [-0.123, 6.997, 21.096], [3.378, 6.998, 21.096], [1.63, 9.843, 23.107], [8.631, 2.817, 19.348], [8.63, 7.039, 23.053], [8.661, 7.908, 19.354], [1.585, 8.242, 19.508], [-0.123, 1.745, 21.104], [3.896, 0.262, 16.154], [4.137, 7.682, 13.284], [8.625, 3.157, 21.585], [3.361, 7.232, 19.006], [3.374, 1.746, 21.104], [5.13, 8.409, 21.577], [1.634, 3.922, 15.761], [3.38, 0.493, 22.687], [3.382, 9.525, 21.293], [-0.468, 5.241, 18.104], [6.912, 1.392, 18.908], [-0.123, 4.272, 21.294], [8.415, 2.11, 14.543], [5.236, 0.987, 11.819], [4.981, 0.497, 18.793], [1.66, 9.626, 17.043], [3.5, 2.611, 15.314], [7.731, 3.831, 13.462], [1.617, 1.462, 14.525], [0.144, 8.574, 14.177], [-0.262, 0.264, 17.134], [3.426, 8.489, 17.539], [5.551, 0.168, 13.814], [5.025, 4.783, 16.025], [0.791, 6.572, 14.507], [4.731, 5.647, 11.668], [7.925, 4.88, 15.746], [7.619, 0.222, 14.063], [0.415, 10.196, 12.852], [6.397, 6.356, 15.652], [10.51, 2.724, 14.949]]}, "run_times": ["melt and quench of 2 cells with the learned potential PET-MAD, 64 runs (163 atoms): 2,431 to 6,362 s each on 4 vCPUs (AMD EPYC, Intel Xeon).", "r²SCAN relaxation, 128 runs (163 atoms): 152 to 1,458 s each on 16 vCPUs (AMD EPYC, Intel Xeon).", "HSE06 single point, 4 runs (163 atoms): 861 to 1,273 s each on 16 vCPUs (AMD EPYC, Intel Xeon)."]}